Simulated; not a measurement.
{"material": "amorphous SiO₂/largely crystalline HfO₂ with an oxide layer of Ac", "family": "dipole layers between amorphous silica and largely crystalline hafnia", "design": {"dopant": "Ac", "codopant": null, "share": 50}, "added_cations_1e14_per_cm2": {"Ac": 7.26}, "method": "Learned potentials made this structure. NEP89 quenched the two films, and PET-MAD relaxed them, and then, with every mass set to 25 u, melted the middle of the stack at 5000 K, held it at 3200 K for 4.5 ps, cooled it to 1400 K in 9 ps and then to 100 K, and relaxed it. r²SCAN at 500 eV (PAW, Γ point, dipole correction) then relaxed it for up to 12 steps, towards 0.12 eV/Å. Atoms tagged 0 stayed where the potentials put them, and those tagged 2 moved as one body. The undoped stacks' and crystalline oxides' values were calculated beforehand in the DFT code, with the same PAW files. A threshold shift is the vacuum step of a blank, which is the same stack with a layer of HfO₂, less this stack's.", "check_against_measurements": "This method missed its check: for six elements, differences between mean shifts were 0.32 V off, where 0.25 was allowed and predicting no change gives 0.44. That supports a large change's direction, and not its size. The other quantities are unchecked. No measured shift was compared for Ac.", "limits": "There is no silicon channel, gate metal or fixed charge, and the layer was put at the interface by hand. The potentials have no explicit long-range electrostatics. PET-MAD's energies favour large dipoles more than r²SCAN's do, so it probably exaggerates differences between layers. The slab's free faces can set its gap. The melt's height is fixed by an assumed volume for each oxide, which the added thickness mostly repeats.", "note": "This is one small glass. Its step scatters from glass to glass by 0.6 to 1.2 V, depending on the layer, so only the mean of many is a prediction. A state's shares are as the DFT code divides it among the atoms, and another division would give other shares.", "zero_of_the_shifts": "The blank only adds HfO₂ to HfO₂, which should shift nothing, yet its vacuum step lies 0.26 ± 0.05 V from that of the stack with no layer, for an unknown cause. So the zero of these shifts is unsure by about that much, and those from the blank were mostly more negative than the measured ones.", "threshold_shift_of_all_cells_V": {"mean": -0.705, "standard_error": 0.076, "cells": 128, "mean_from_the_stack_with_no_layer": -0.44}, "r2SCAN": {"vacuum_step_hafnia_less_silica_eV": -0.333, "slab_gap_eV": 4.128, "highest_filled_state_shares": {"O": 0.95, "Si": 0.0, "Hf": 0.05, "Ac": 0.0}, "lowest_empty_state_shares": {"O": 0.66, "Si": 0.06, "Hf": 0.1, "Ac": 0.18}, "threshold_shift_V": -1.612, "largest_force_left_eV_per_angstrom": 0.171, "dopants": {"Ac": {"effective_coordination_number": 5.5, "oxygen_bond_angstrom": 2.526, "share_of_its_oxygens_on_Si": 0.66, "share_of_its_oxygens_on_Hf": 0.43}}, "Si_O_Si_bridges": 37, "oxygens_on_one_Si": 22, "O_O_bonds": 0}, "structure_from_the_learned_potentials": {"cell_angstrom": [10.5, 10.5, 30.0], "elements": "O O O O O Si Si O Si Si Si Si O O O O O O Si O O O Si O Si Si O Si Si O O O O O O Si O O O O Si O O O O Si Si Si O O O Si Si Si O O O O O O O Si O O O Si O O Si Si O O Hf Hf O Hf Hf O Hf O O O O O Hf O O O O Hf O O Hf Hf Hf Hf Hf O Hf O O Hf Hf O O O O O O O O Hf O O Hf O Hf O O O O O Hf O O Hf O O O O O Hf O O O O Hf O Hf O O O Hf O O Ac O Ac O O O O Ac Ac Ac O Ac Ac O Ac O O O O", "tags": "11100010101011010011110001001100010111001110101101010011110111000111000021212112221112111112212111112221211122222222222121111112212221112112122211111111111111111111", "positions_angstrom": [[9.509, 9.676, 10.43], [1.492, 7.667, 10.103], [5.682, 5.814, 17.514], [3.056, 2.138, 5.319], [9.836, 2.84, 7.612], [6.588, 8.017, 8.568], [1.081, 4.723, 12.99], [6.633, 6.939, 7.364], [2.902, 8.204, 9.491], [5.746, 5.693, 6.876], [4.582, 3.656, 11.085], [9.728, 3.36, 6.057], [0.655, 4.12, 14.447], [5.41, 10.168, 12.947], [7.892, 8.933, 8.414], [2.376, 1.052, 11.441], [4.562, 0.267, 6.486], [6.863, 2.815, 7.552], [6.05, 6.438, 11.391], [1.034, 3.49, 11.827], [7.252, 0.558, 10.859], [6.343, 7.282, 9.998], [1.737, 2.535, 6.153], [1.404, 1.349, 7.229], [3.181, 6.99, 6.732], [0.182, 7.049, 9.343], [0.522, 5.616, 8.561], [4.098, 9.515, 7.353], [8.938, 1.725, 13.656], [4.835, 2.712, 12.348], [2.936, 9.624, 8.504], [5.341, 8.984, 8.242], [10.031, 4.957, 6.182], [9.299, 0.399, 12.707], [1.696, 6.51, 6.331], [1.818, 2.432, 10.825], [3.824, 8.654, 10.7], [1.099, 2.856, 16.671], [3.284, 7.019, 8.366], [5.412, 4.876, 8.238], [6.311, 8.846, 13.165], [0.661, 2.034, 9.672], [4.944, 5.236, 11.158], [1.871, 3.975, 6.921], [3.121, 3.336, 10.379], [6.883, 3.196, 5.957], [1.122, 2.699, 15.094], [3.773, 9.467, 16.37], [3.531, 8.483, 6.23], [2.438, 5.529, 13.191], [0.426, 2.668, 5.197], [5.712, 5.03, 16.042], [5.512, 3.273, 8.352], [0.095, 1.511, 8.184], [10.363, 8.297, 8.305], [6.901, 8.651, 14.632], [9.444, 6.637, 10.224], [4.263, 7.978, 15.911], [6.562, 4.777, 5.828], [5.581, 7.48, 12.581], [7.721, 8.867, 12.252], [9.338, 9.429, 8.829], [9.449, 0.382, 8.086], [4.343, 6.039, 6.152], [8.344, 2.953, 5.349], [8.395, 10.184, 11.517], [5.577, 2.915, 9.92], [6.832, 5.912, 15.243], [0.892, 5.282, 7.022], [4.426, 1.811, 6.11], [4.299, 2.592, 7.533], [5.72, 2.302, 5.262], [7.378, 1.667, 24.373], [0.237, 2.827, 20.716], [2.125, 0.524, 24.792], [0.522, 7.922, 17.157], [3.877, 1.674, 24.373], [2.41, 2.1, 14.359], [9.248, 0.153, 19.591], [2.122, 5.778, 24.8], [0.374, 2.927, 22.794], [9.125, 8.217, 24.742], [9.121, 4.219, 21.093], [2.3, 9.374, 17.192], [4.004, 2.678, 20.647], [5.63, 0.524, 24.796], [5.75, 6.842, 20.717], [4.211, 5.12, 15.445], [3.473, 1.019, 19.529], [7.476, 2.805, 20.604], [0.346, 6.592, 18.603], [0.372, 5.453, 22.986], [3.873, 6.928, 24.37], [2.025, 10.086, 19.254], [9.126, 9.585, 23.264], [5.45, 5.262, 19.455], [7.311, 8.237, 20.678], [5.561, 9.371, 21.07], [9.179, 5.418, 19.026], [8.93, 5.151, 17.13], [9.123, 5.776, 24.803], [0.374, 1.67, 24.373], [5.626, 9.588, 23.268], [8.152, 1.628, 18.717], [5.625, 5.78, 24.8], [2.153, 3.553, 20.961], [6.159, 3.464, 16.128], [0.044, 3.836, 19.005], [7.377, 0.202, 22.975], [5.624, 2.966, 24.748], [9.126, 2.962, 24.756], [2.124, 9.591, 23.264], [2.122, 8.219, 24.736], [0.374, 8.179, 22.783], [7.376, 6.924, 24.372], [0.374, 0.206, 22.978], [9.124, 4.334, 23.281], [7.384, 2.925, 22.794], [5.621, 8.22, 24.742], [3.966, 8.968, 19.104], [3.876, 8.18, 22.784], [1.784, 8.21, 14.238], [2.961, 6.708, 14.8], [5.064, 10.194, 17.171], [9.069, 1.594, 21.058], [5.344, 10.46, 19.254], [1.76, 6.469, 16.334], [7.38, 8.174, 22.786], [3.874, 5.452, 22.987], [8.957, 9.358, 21.087], [3.878, 0.206, 22.98], [5.625, 4.34, 23.278], [2.127, 2.965, 24.748], [5.609, 4.019, 21.152], [0.085, 9.441, 18.521], [9.395, 7.926, 16.082], [0.373, 6.926, 24.37], [7.318, 4.232, 19.16], [3.897, 7.822, 20.721], [9.124, 0.519, 24.794], [5.836, 1.57, 20.395], [7.377, 5.452, 22.986], [2.122, 4.338, 23.277], [3.877, 2.927, 22.791], [2.236, 9.172, 20.988], [5.105, 1.779, 14.552], [8.805, 3.029, 12.758], [6.896, 7.958, 16.911], [7.695, 1.548, 14.67], [3.554, 10.412, 15.081], [10.322, 1.678, 14.646], [7.235, 9.59, 19.043], [1.656, 10.351, 13.493], [4.861, 0.295, 10.71], [2.098, 4.71, 18.033], [7.979, 7.024, 19.255], [8.678, 6.738, 13.968], [9.045, 4.385, 10.835], [3.508, 6.186, 19.677], [8.536, 2.917, 16.772], [7.395, 5.72, 11.931], [0.684, 1.068, 19.754], [4.205, 3.713, 18.968], [10.289, 5.59, 12.565]]}, "structure_after_r2SCAN": {"cell_angstrom": [10.5, 10.5, 30.0], "elements": "O O O O O Si Si O Si Si Si Si O O O O O O Si O O O Si O Si Si O Si Si O O O O O O Si O O O O Si O O O O Si Si Si O O O Si Si Si O O O O O O O Si O O O Si O O Si Si O O Hf Hf O Hf Hf O Hf O O O O O Hf O O O O Hf O O Hf Hf Hf Hf Hf O Hf O O Hf Hf O O O O O O O O Hf O O Hf O Hf O O O O O Hf O O Hf O O O O O Hf O O O O Hf O Hf O O O Hf O O Ac O Ac O O O O Ac Ac Ac O Ac Ac O Ac O O O O", "tags": "11100010101011010011110001001100010111001110101101010011110111000111000021212112221112111112212111112221211122222222222121111112212221112112122211111111111111111111", "positions_angstrom": [[9.488, 9.652, 10.422], [1.435, 7.658, 10.072], [5.26, 5.304, 17.516], [3.056, 2.138, 5.319], [9.836, 2.84, 7.612], [6.588, 8.017, 8.568], [0.954, 4.518, 12.92], [6.633, 6.939, 7.364], [2.86, 8.187, 9.485], [5.746, 5.693, 6.876], [4.473, 3.602, 11.052], [9.728, 3.36, 6.057], [0.485, 3.921, 14.379], [5.331, 9.991, 12.982], [7.892, 8.933, 8.414], [2.285, 0.873, 11.402], [4.562, 0.267, 6.486], [6.863, 2.815, 7.552], [5.985, 6.336, 11.317], [0.893, 3.289, 11.793], [7.166, 0.485, 10.613], [6.306, 7.222, 9.947], [1.737, 2.535, 6.153], [1.404, 1.349, 7.229], [3.181, 6.99, 6.732], [0.124, 7.052, 9.309], [0.522, 5.616, 8.561], [4.098, 9.515, 7.353], [8.581, 1.729, 13.571], [4.682, 2.628, 12.297], [2.936, 9.624, 8.504], [5.341, 8.984, 8.242], [10.031, 4.957, 6.182], [9.111, 0.571, 12.509], [1.696, 6.51, 6.331], [1.759, 2.275, 10.834], [3.753, 8.58, 10.716], [1.003, 2.436, 16.544], [3.284, 7.019, 8.366], [5.412, 4.876, 8.238], [6.294, 8.676, 13.134], [0.615, 1.965, 9.661], [4.806, 5.186, 11.083], [1.871, 3.975, 6.921], [3.023, 3.215, 10.343], [6.883, 3.196, 5.957], [0.774, 2.408, 14.989], [3.41, 9.084, 16.283], [3.531, 8.483, 6.23], [2.348, 5.262, 13.099], [0.426, 2.668, 5.197], [5.189, 4.521, 16.064], [5.512, 3.273, 8.352], [0.095, 1.511, 8.184], [10.358, 8.307, 8.262], [6.826, 8.265, 14.573], [9.339, 6.632, 10.106], [3.957, 7.614, 15.778], [6.562, 4.777, 5.828], [5.532, 7.369, 12.475], [7.642, 8.902, 12.194], [9.335, 9.429, 8.82], [9.449, 0.382, 8.086], [4.343, 6.039, 6.152], [8.344, 2.953, 5.349], [8.267, 10.173, 11.408], [5.528, 2.905, 9.908], [6.181, 5.424, 15.152], [0.892, 5.282, 7.022], [4.426, 1.811, 6.11], [4.299, 2.592, 7.533], [5.72, 2.302, 5.262], [7.014, 0.866, 24.302], [-0.13, 2.168, 20.617], [1.761, -0.277, 24.721], [0.16, 7.374, 17.044], [3.513, 0.873, 24.301], [1.91, 1.698, 14.102], [8.906, -0.575, 19.596], [1.758, 4.977, 24.729], [0.011, 2.126, 22.722], [8.761, 7.416, 24.67], [8.727, 3.441, 21.06], [1.99, 8.92, 17.148], [3.658, 2.021, 20.553], [5.266, -0.277, 24.724], [5.38, 6.12, 20.755], [3.647, 4.545, 15.567], [3.118, 0.354, 19.505], [7.135, 2.068, 20.523], [-0.12, 5.959, 18.424], [0.008, 4.652, 22.914], [3.509, 6.127, 24.299], [1.69, 9.44, 19.206], [8.762, 8.784, 23.192], [5.198, 4.608, 19.417], [6.938, 7.472, 20.588], [5.208, 8.64, 21.019], [8.797, 4.734, 18.681], [8.506, 4.422, 16.774], [8.759, 4.975, 24.732], [0.01, 0.869, 24.302], [5.262, 8.788, 23.196], [7.683, 0.813, 18.735], [5.261, 4.979, 24.728], [1.783, 2.878, 20.9], [5.676, 2.969, 16.165], [-0.387, 3.171, 18.893], [7.014, -0.599, 22.904], [5.26, 2.165, 24.676], [8.762, 2.161, 24.684], [1.76, 8.79, 23.192], [1.758, 7.418, 24.665], [0.01, 7.378, 22.712], [7.012, 6.124, 24.301], [0.01, -0.595, 22.906], [8.761, 3.534, 23.209], [7.02, 2.124, 22.723], [5.257, 7.419, 24.671], [3.636, 8.3, 19.028], [3.512, 7.379, 22.712], [1.406, 7.826, 14.377], [2.644, 6.336, 14.828], [4.702, 9.734, 17.132], [8.733, 0.862, 21.014], [5.007, 9.791, 19.224], [1.476, 5.996, 16.35], [7.016, 7.373, 22.714], [3.51, 4.651, 22.916], [8.598, 8.576, 21.022], [3.514, -0.595, 22.908], [5.261, 3.539, 23.206], [1.763, 2.164, 24.676], [5.303, 3.308, 21.085], [-0.247, 8.795, 18.477], [9.005, 7.231, 16.096], [0.009, 6.126, 24.298], [6.993, 3.454, 18.996], [3.549, 7.145, 20.644], [8.76, -0.282, 24.722], [5.454, 0.864, 20.4], [7.013, 4.651, 22.915], [1.758, 3.537, 23.205], [3.513, 2.126, 22.719], [1.88, 8.457, 20.926], [4.577, 1.529, 14.467], [8.532, 3.194, 12.929], [6.449, 7.477, 16.75], [7.261, 1.358, 14.418], [3.143, 10.047, 15.018], [9.815, 1.598, 14.723], [6.849, 8.819, 18.984], [1.315, 9.93, 13.332], [4.778, 0.238, 10.735], [1.813, 4.169, 17.99], [7.486, 6.18, 19.186], [8.417, 5.58, 14.25], [9.031, 4.347, 10.7], [3.209, 5.507, 19.637], [7.927, 2.12, 16.753], [7.291, 5.53, 11.808], [0.33, 0.389, 19.721], [3.916, 3.074, 18.912], [10.22, 5.446, 12.47]]}, "run_times": ["melt and quench of 2 cells with the learned potential PET-MAD, 64 runs (164 atoms): 2,915 to 5,634 s each on 4 vCPUs (AMD EPYC, Intel Xeon).", "r²SCAN relaxation, 128 runs (164 atoms): 361 to 2,056 s each on 16 vCPUs (AMD EPYC, Intel Xeon).", "HSE06 single point, 4 runs (164 atoms): 862 to 1,192 s each on 16 vCPUs (AMD EPYC)."]}